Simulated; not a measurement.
{"formula": "Sr2RhAu3Sn4", "space_group": "P-4m2", "property": "optical response and colour of a metal", "method": {"name": "r²SCAN", "program": "dft", "known_error": "In our tests on 21 metals, its reflectance near 633 nm missed the measured one by 4 percentage points in the median, but by 19 to 28 in copper, TiN and AuAl₂, and in an earlier test by 38 in VN."}, "notes": ["The spectrum is that of independent particles, without local fields or spin–orbit coupling. The free electrons' damping isn't calculated, but taken as 0.1 eV. The transitions between bands are smeared by 0.1 eV, and their lifetimes, which would smooth peaks and dips, are left out.", "A reflectance is a flat surface's at normal incidence, and the colour is that of its mirror reflection in daylight. They and ε are means over polarisations. The film is free-standing and has that mean ε, and the sunlight is AM1.5G. The sphere is far smaller than the wavelength, and a value for a range is a mean over photon energy.", "r²SCAN puts the filled d bands of Au too high, so any transitions from them begin too low, in a true metal by some tenths of an eV.", "The lowest plasmon is taken as the first energy at which ε₁ rises through zero with an ε₂ under 2, or under 5 if that zero is sharp. The strongest peak of energy loss can lie far higher. Over 8 eV ε₁ often grazes zero, so the plasmon can be many eV wide, and another zero could have counted. Its energy hasn't been tested against measurement."], "structure": {"cell": {"a": 4.663, "c": 11.24}, "sites": [["Sr", "2g", 0, 0.5, 0.2407], ["Rh", "1a", 0, 0, 0], ["Au", "1b", 0.5, 0.5, 0], ["Au", "2g", 0, 0.5, 0.6418], ["Sn", "1c", 0.5, 0.5, 0.5], ["Sn", "1d", 0, 0, 0.5], ["Sn", "2g", 0, 0.5, 0.8816]], "relaxed_in": "r²SCAN", "starting_structure": "a calculated one from the Alexandria database"}, "values": {"unscreened_plasma_energy_of_free_electrons_eV": 4.86, "least_unscreened_plasma_energy_over_polarisations_eV": 3.03, "polarisation_of_plasmon_and_onset": "across c", "lowest_plasmon_eV": 12.0, "interband_onset_eV": null, "reflectance_percent": {"450 nm": 45, "550 nm": 50, "633 nm": 57, "650 nm": 60}, "permittivity_at_633_nm": {"ε1": -5.6, "ε2": 10}, "interband_ε2": {"0.5 eV": 44, "0.75 eV": 36, "1 eV": 38, "1.25 eV": 26, "1.5 eV": 17, "2 eV": 9.7, "3 eV": 11, "5 eV": 6.3}, "plasmonic_quality_−ε1/ε2_at_633_nm": 0.56, "colour_CIELAB": {"L*": 76, "a*": 1, "b*": 5, "C*": 6}, "sunlight_absorbed_by_an_opaque_piece_percent": 37, "daylight_through_a_10_nm_film_percent": 39, "width_of_hyperbolic_range_eV": 0.0, "absorption_of_a_small_sphere_in_water_um2_per_um3": {"400 to 700 nm": 24, "700 to 1350 nm": 5.3}, "mean_interband_ε2_from_800_to_2500_nm": 31}, "ground_state": {"method": "r²SCAN", "program": "dft", "energy_above_hull_meV_per_atom": 52, "magnetic_order": "none"}, "notes_on_the_results": {"notes": ["The free electrons' plasma energy is 4.86 eV (5.6 across c and 3.0 along c). The plasmon is given for light polarised across c, where the crystal conducts best. That polarisation's ε₁ first rises through zero at 5.09 eV, but with an ε₂ of 5.5 that is too damped to count as a plasmon. The lowest zero that is sharp, or has little loss, is the plasmon at 12.00 eV.", "For light polarised across c, the ε₂ of the transitions between bands is already over 1 at 0.3 eV, the lowest energy that is looked at, so no onset is given. A clear window, in which it stays under 1 just above the plasmon, is looked for only where the plasmon lies under 5 eV.", "At 633 nm, depending on the polarisation, it reflects 60% across c and 51% along c, a contrast of 9 points.", "The absorption of a small sphere of it in water has no strong, clear peak between 0.5 and 5 eV, but rises to 69 μm² per μm³ by 5 eV. The sphere's plasmon needs ε₁ near −3.5 and a small ε₂.", "From 2.16 eV to 3.03 eV, ε₁ is negative for one polarisation and positive for another, and that is the widest of several such stretches. But to count as hyperbolic it has to be larger in size than ε₂ in both, and no such range is 0.05 eV wide. Within that stretch it comes nearest at 2.54 eV, where ε is −3.3 + 8.7i across c and 4.0 + 11i along c."]}, "run_times": {"this_property": ["r²SCAN single point with independent-particle optics (10 atoms, 256 k-points, 128-point k-mesh for the optics, 161 bands, k·p interpolation between the k-points): 1.9 min on 4 vCPUs (AMD EPYC)."]}}